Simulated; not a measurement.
{"formula": "NiMoO4", "space_group": "Cmcm", "property": "band gap and magnetic moments under pressure", "method": {"name": "r²SCAN+U (U = 2.4 eV on Ni and 2.7 eV on Mo), from cells of slightly less and more volume with the shape and atoms relaxed, at 0 K", "program": "dft", "known_error": "In our tests of r²SCAN on nine mostly stiff crystals without moments, the gap's dE/d ln V was on average 1.0 eV from the measured one and its dE/dP 7 meV per GPa, though a soft crystal's error per GPa can be many times that, and those tests say nothing of a magnet's slopes."}, "notes": ["The remaining notes are on the crystal's structure and ground state.", "In our tests on oxides of divalent Mn or Ni, the gap in r²SCAN with a U was mostly too narrow, by up to 1.8 eV.", "r²SCAN+U can choose the wrong magnetic order, or give one to a crystal that really has none."], "caution": "Some of these results are doubtful; see the notes after them.", "values": {"gap_slope_with_pressure_meV_per_GPa": -19.1, "gap_slope_with_log_volume_eV": 1.35, "least_direct_gap_slope_with_log_volume_eV": 0.78, "log_moment_slope_with_log_volume": 0.05, "hydrostatic_bulk_modulus_GPa": 70.5}, "structure": {"cell": {"a": 5.697, "b": 8.578, "c": 6.228}, "sites": [["Ni", "4a", 0, 0, 0], ["Mo", "4c", 0, 0.3547, 0.25], ["O", "8f", 0, 0.2356, 0.0249], ["O", "8g", 0.2414, 0.9777, 0.25]], "relaxed_in": "r²SCAN+U (U = 2.4 eV on Ni and 2.7 eV on Mo)", "starting_structure": "a calculated one from the Open Quantum Materials Database"}, "ground_state": {"method": "r²SCAN+U", "program": "dft", "energy_above_hull_meV_per_atom": 11, "band_gap_eV": 3.63, "magnetic_order": "antiferromagnetic"}, "notes_on_the_results": {"notes": ["With 2% less and more volume (steps of 0.02 in ln V), and the shape and atoms relaxed, in the same magnetic order, the pressure changes by +1.47 and −1.35 GPa, which is a bulk modulus of 70.5 GPa. Each 1% of volume changes a by 0.11%, b by 0.39% and c by 0.51%.", "The r²SCAN+U gap changes by −28 meV when squeezed and by +26 meV when stretched, so dE/d ln V is 1.35 eV and dE/dP is −19.1 meV per GPa.", "The least direct gap changes by −17 meV when squeezed and by +15 meV when stretched, so its dE/d ln V is 0.78 eV and its dE/dP is −11.1 meV per GPa.", "The integral of the spin density's size, which is 0.33 μB per atom, changes by −0.10% when squeezed and by +0.09% when stretched, so d ln m/d ln V is 0.05.", "A slope of under 1 eV in the volume is within the method's error, so even its sign is unsure.", "The remaining notes are on the crystal's structure and ground state.", "The crystal lies 11 meV per atom above another structure of this formula, one from the Materials Project in space group P2/c."]}, "run_times": {"this_property": ["r²SCAN+U relaxation in a fixed cell, 6 runs (12 atoms, 294 k-points, spin-polarised): from 19 s (1 step) to 41 s (5 steps) on 16 vCPUs (AMD EPYC), summing to 3.2 min.", "r²SCAN+U single point with band energies, 3 runs (12 atoms, 294 k-points, bands at 45 k-points, spin-polarised): 14 to 18 s each on 16 vCPUs (AMD EPYC), summing to 47 s.", "Together these used 64 vCPU-minutes."]}}